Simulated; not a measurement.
{"formula": "Ag6PaCl12", "space_group": "R-3", "property": "electric field gradients and quadrupole couplings", "method": {"name": "r²SCAN+rVV10", "program": "dft", "known_error": "In our tests on 74 crystals, 83 quadrupole couplings of various elements lay typically 10% from the measured ones, and within 25% four times in five, though small ones can be far off."}, "notes": ["The gradients are for atoms at rest. Vzz is the tensor's principal value of largest size. A coupling is the size of eQVzz/h, for the isotope's tabulated quadrupole moment Q (Stone, IAEA, INDC(NDS)-0833, 2021). A site's number counts its element's sites in the structure's order.", "Spin–orbit coupling is left out, which can move the gradients at and beside Pa. In our tests it moved some heavy elements' by next to nothing, and Bi's in Bi₂Se₃ by over half.", "The remaining notes are on the crystal's structure and ground state.", "Few compounds of Pa have been made, so a missing competing phase is likelier than usual."], "caution": "Some of these results are doubtful; see the notes after them.", "structure": {"cell": {"a": 11.664, "c": 11.797}, "sites": [["Ag", "18f", 0.0042, 0.2429, 0.6195], ["Pa", "3a", 0, 0, 0], ["Cl", "18f", -0.0007, 0.2017, 0.3827], ["Cl", "18f", 0.016, 0.1837, 0.872]], "relaxed_in": "r²SCAN+rVV10", "starting_structure": "a calculated one from the Alexandria database"}, "values": {"sites": {"Ag": {"Vzz_1e21_V_per_m2": -3.52, "asymmetry": 0.52}, "Pa": {"Vzz_1e21_V_per_m2": null}, "Cl1": {"Vzz_1e21_V_per_m2": 9.78, "asymmetry": 0.37, "Vzz_axis": "at 43° to its shortest bond (to Ag)", "isotope": "35Cl", "quadrupole_coupling_size_MHz": 19.3, "highest_NQR_line_MHz": 9.88}, "Cl2": {"Vzz_1e21_V_per_m2": -3.95, "asymmetry": 0.98, "isotope": "35Cl", "quadrupole_coupling_size_MHz": 7.81, "highest_NQR_line_MHz": 4.49}}}, "ground_state": {"method": "r²SCAN+rVV10", "program": "dft", "energy_above_hull_meV_per_atom": 38, "magnetic_order": "none"}, "notes_on_the_results": {"notes": ["In 10²¹ V/m², Vzz comes out as −7.37 (asymmetry 0.00) at Pa. That isn't given as a value, since the f shell may be partly filled, and this calculation can't be relied on for which of its orbitals are filled.", "By Löwdin's projections, Cl1's p orbital along the axis of Vzz holds 1.77 electrons, and the two across it 1.90 each on average; Cl2's p orbital along the axis of Vzz holds 1.81 electrons, and the two across it 1.74 each on average. These counts move charge from anions to cations, so they compare only between sites with like neighbours, and to about 0.03 electron. In our tests an imbalance of under 0.2 electron followed the gradient poorly.", "At Ag, a coarser mesh of k-points may change the gradient by up to a quarter, or by 0.04 × 10²¹ V/m² where it is small.", "Where the asymmetry is near 1, Vzz's sign and axis say little.", "The remaining notes are on the crystal's structure and ground state.", "The crystal's strongest bonds, judged by their lengths, formed layers before its relaxation, and now form a three-dimensional network.", "The ground state's Fermi level lies about 0.2 eV below a gap of about 0.9 eV, with 1 hole between them for every 19 atoms.", "By the formula's charges, there are holes on its Ag or its anions, which r²SCAN+rVV10 may spread too far. So the real crystal may have moments or a gap, as most other salts with such holes do in our calculations."]}, "run_times": {"this_property": ["r²SCAN+rVV10 single point with electric field gradients, 2 runs (19 atoms): 33 s (250 k-points) and 46 s (432 k-points) on 16 vCPUs (Intel Xeon).", "r²SCAN+rVV10 single point (19 atoms, 250 k-points): 42 s on 16 vCPUs (Intel Xeon).", "Together these used 32 vCPU-minutes."]}}